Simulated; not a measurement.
{"formula": "Sb2Te3", "space_group": "R-3m", "property": "a dopant's or impurity's charge states, levels and formation energy", "of": {"defect": "Rh on Sb's site"}, "series": ["Guests on Sb's site in Sb2Te3 (R-3m)", "Rh on Sb's site in different crystals"], "results": {"r²SCAN+rVV10": {"method": {"name": "r²SCAN+rVV10 supercell at one k-point, searched from several starting structures in PBEsol, corrected for its size, and set against HSE06's band edges, with the energies of the states that are stable or nearly so from a larger supercell of 95 atoms at four k-points", "program": "VASP 6.6.1 for the supercells and the alignment of the band edges, and our DFT code for the host's permittivities, gap in HSE06 and competing phases, with our own scripts for the search, the relaxations and the size correction", "known_error": "As it's run here, against 33 measured levels of 4d and 5d metals on a site (21 in Si or Ge), this method was 0.18 eV off on average, or 14% of the gap (35% at worst), and mostly too high, where guessing mid-gap is 26% off. Any that it didn't find in the gap (5) count as at its edge. That passed our mark. For impurities of all sorts it missed our pass mark in Ge, since it lacked over a fifth of the levels and it often mistook the change from one guest to another: 29 levels were 24% of the gap off on average, and mostly too high. The tests of the method as it's run here weren't blind: the calculation, and our rules for which values count, were refined after results on those cases had been seen, though nothing was fitted to them. Formation energies were checked only for 8 interstitial 3d metals in Si, and were 0.43 eV (16%) from measured ones on average, and mostly too low.", "formation_energies": "They are VASP's, all raised by 0.01 eV, which is our DFT code's difference from it on single points at a charge of 0, each with its own elements. That is because VASP's PAW files here are lighter."}, "values": {"host_band_gap_in_HSE06_eV": 0.43, "stable_charges": [0], "transition_levels": [], "formation_energy_with_fermi_level_at_valence_band_top_eV": {"0": 0.9}, "formation_energy_with_fermi_level_in_mid_gap_eV": 0.9, "growth_for_these_energies": {"favours_the_defect": "most", "chemical_potentials_from_elements_at_0_K_eV": {"Rh": -1.4, "Sb": -0.27}, "in_equilibrium_with": ["solid Rh₃Te₈ from the Materials Project", "solid RhSbTe from the Materials Project"]}}, "bader_charges": {"method": "Bader's partition of r²SCAN+rVV10's density in our DFT code, on VASP's structures and spins, in units of e. They are usually much smaller than formal charges.", "by_the_cell's_charge": {"0": {"guest": -0.03, "atom_that_it_replaces": 0.59, "nearest_neighbours": [{"element": "Te", "count": 6, "mean_charge": -0.3, "in_the_perfect_crystal": -0.42}]}}}, "second_code": {"method": "Our DFT code repeated the stable states in r²SCAN+rVV10 as single points on VASP's structures and spins, with its own PAW files and its own energies of the elements. It then searched each for a lower electronic state, with the spin free and the atoms held. The structures, the band edges, any change in a larger supercell and any hydrogen-like estimate are taken from the first calculation, so those aren't checked.", "formation_energy_from_the_elements_in_mid_gap": {"VASP_eV": -0.23, "dft_eV": -0.22, "difference_as_percent": 3.9}, "search_by_charge": {"0": "It found no state more than 0.05 eV lower."}}}, "HSE06": {"method": {"name": "HSE06 supercell at one k-point, with the atoms relaxed from where r²SCAN+rVV10 left them after a search in PBEsol, and corrected for its size, with r²SCAN+rVV10's changes of energy in a larger supercell of 95 atoms at four k-points", "program": "Our DFT code, after the semilocal runs in VASP 6.6.1, with our own scripts for the search, the relaxations and the size correction", "known_error": "As it's run here, against 33 measured levels of 4d and 5d metals on a site (21 in Si or Ge), this method was 0.12 eV off on average, or 10% of the gap (32% at worst), and mostly too high, where guessing mid-gap is 26% off. Any that it didn't find in the gap (6) count as at its edge. That passed our mark. For impurities of all sorts it missed our pass mark in Ge, since it lacked over a fifth of the levels and it often mistook the change from one guest to another: 30 levels were 24% of the gap off on average, and mostly too high. The tests of the method as it's run here weren't blind: the calculation, and our rules for which values count, were refined after results on those cases had been seen, though nothing was fitted to them."}, "values": {"host_band_gap_eV": 0.47, "stable_charges": [0], "transition_levels": []}}, "DD-RSH-CAM": {"method": {"name": "DD-RSH-CAM supercell at one k-point, with the atoms relaxed from where r²SCAN+rVV10 left them after a search in PBEsol, and corrected for its size, with r²SCAN+rVV10's changes of energy in a larger supercell of 95 atoms at four k-points", "program": "Our DFT code, after the semilocal runs in VASP 6.6.1, with our own scripts for the search, the relaxations and the size correction", "known_error": "As it's run here, against 31 measured levels of 4d and 5d metals on a site (21 in Si or Ge), this method was 0.17 eV off on average, or 13% of the gap (32% at worst), and mostly too high, where guessing mid-gap is 25% off. Any that it didn't find in the gap (6) count as at its edge. That passed our mark. It gave no value for 2 more. For impurities of all sorts it missed our pass mark in Ge, since it lacked over a fifth of the levels and it often mistook the change from one guest to another: 30 levels were 23% of the gap off on average, and mostly too high. The tests of the method as it's run here weren't blind: the calculation, and our rules for which values count, were refined after results on those cases had been seen, though nothing was fitted to them."}, "values": {"host_band_gap_eV": 0.28, "stable_charges": [0], "transition_levels": []}}}, "agreement": "The functionals r²SCAN+rVV10, HSE06 and DD-RSH-CAM agree that this defect stays neutral, with no donor or acceptor level. These results aren't independent: the hybrids start from r²SCAN+rVV10's structures and spins, or from each other's, and try no other charge, and r²SCAN+rVV10 takes HSE06's band edges.", "formation_energy_from_the_elements_in_mid_gap": {"about": "The guest comes from its element at 0 K, and any atom that it replaces returns to its own, so no compound limits their chemical potentials. The Fermi level is in the middle of HSE06's gap, and each method has its own lowest charge there. The elements have r²SCAN's structures and magnetic orders in each method, but for weak moments and moves worth under 0.05 eV, and any change that r²SCAN found in a larger supercell is added in each. Unless it's noted otherwise, the r²SCAN and rev-vdW-DF2 values are VASP's, shifted by our DFT code's difference from it on single points in r²SCAN. The HSE06 value comes from the same code and supercells as its levels, with no dispersion forces. The rev-vdW-DF2 value comes from single points in VASP on r²SCAN's structures and spins, at each charge within 0.5 eV of the lowest in r²SCAN. HSE06's and rev-vdW-DF2's formation energies haven't been checked against measurements. HSE06's value rests on elemental Rh, and a hybrid is poorly suited to a metal with partly filled d bands.", "r²SCAN+rVV10": {"program": "VASP, shifted towards our DFT code", "charge": 0, "energy_eV": -0.22}, "HSE06": {"program": "our DFT code", "charge": 0, "energy_eV": -0.81, "by_charge_with_fermi_level_at_valence_band_top_eV": {"0": -0.81}}, "rev-vdW-DF2": {"program": "VASP, shifted towards our DFT code", "charge": 0, "energy_eV": -0.05}, "agreement": {"on_the_sign": "too near zero to tell", "spread_eV": 0.76, "spread_as_percent_of_the_mean_size": 211}}, "explaining_quantities": {"about": "These are for the first supercell, and the charges that came out stable, except those whose energy is only an estimate. Each functional relaxes from the last one's structure, and stops once it's predicted to gain under 8 meV more (16 in r²SCAN, after its first step), so distances may be a few hundredths of an Å off its own minimum, or still the last one's. One k-point can split bonds that should be equal, by as much as 6% for a soft centre in a narrow gap, and so a splitting of that size doesn't show a real distortion. A guest's move off its site may be false too. Orbitals are Kohn–Sham ones at the supercell's one k-point, which misses the band edges, and count from that functional's own valence-band top with no correction for the cell's charge, so they aren't transition levels. The nearest atoms needn't all be bonded.", "host_band_edges_on_r²SCAN+rVV10's_structure_with_the_mean_potentials_aligned": {"r²SCAN+rVV10": {"valence_band_top_eV": 0.0, "conduction_band_bottom_eV": 0.26}, "HSE06": {"valence_band_top_eV": -0.16, "conduction_band_bottom_eV": 0.27}}, "host_static_permittivity_in_r²SCAN_principal_values": [32.1, 232.4, 232.4], "r²SCAN+rVV10": {"moments_and_shares": "within VASP's atomic spheres", "nearest_atoms_of_the_replaced_atom_Å": {"Te": [2.98, 3.01, 3.02, 3.16, 3.17, 3.17]}, "by_charge": {"0": {"nearest_atoms_Å": {"Te": [2.69, 2.72, 2.73, 2.74, 2.76, 2.76]}, "guest_off_its_site_Å": 0.32, "largest_move_of_a_host_atom_Å": 0.54, "the_cell's_moment_μB": 0, "highest_filled_orbital": {"eV": -0.26, "percent_on_the_guest": 7}, "lowest_empty_orbital": {"eV": 0.36, "percent_on_the_guest": 23}}}}, "HSE06": {"moments_and_shares": "Hirshfeld's and Voronoi's, in our DFT code", "nearest_atoms_of_the_replaced_atom_Å": {"Te": [2.97, 3.0, 3.0, 3.15, 3.16, 3.16]}, "by_charge": {"0": {"nearest_atoms_Å": {"Te": [2.67, 2.69, 2.69, 2.71, 2.72, 2.73]}, "guest_off_its_site_Å": 0.33, "largest_move_of_a_host_atom_Å": 0.55, "the_cell's_moment_μB": 0, "highest_filled_orbital": {"eV": -0.26, "percent_on_the_guest": 2}, "lowest_empty_orbital": {"eV": 0.65, "percent_on_the_guest": 4}}}}, "DD-RSH-CAM": {"moments_and_shares": "Hirshfeld's and Voronoi's, in our DFT code", "nearest_atoms_of_the_replaced_atom_Å": {"Te": [2.97, 3.0, 3.01, 3.16, 3.17, 3.17]}, "by_charge": {"0": {"nearest_atoms_Å": {"Te": [2.67, 2.7, 2.7, 2.72, 2.74, 2.74]}, "guest_off_its_site_Å": 0.34, "largest_move_of_a_host_atom_Å": 0.56, "the_cell's_moment_μB": 0, "highest_filled_orbital": {"eV": -0.29, "percent_on_the_guest": 2}, "lowest_empty_orbital": {"eV": 0.46, "percent_on_the_guest": 5}}}}}, "structure": {"host": {"relaxed_in": "r²SCAN+rVV10", "relaxed_by": "our DFT code", "cell": {"a": 4.286, "c": 30.922}, "sites": [["Sb", "6c", 0, 0, 0.3973], ["Te", "3a", 0, 0, 0], ["Te", "6c", 0, 0, 0.2145]], "starting_structure": "a measured one from the Crystallography Open Database"}, "defect_in_r²SCAN+rVV10": {"supercell_vectors_Å": [[10.716, -3.712, 0.0], [-4.286, 2.475, -10.307], [0.0, 14.849, 0.0]], "the_16_nearest_atoms_from_the_guest_by_charge_Å": {"0": [["Te", 0.01, 2.11, 1.68], ["Te", 1.85, -1.04, 1.7], ["Te", -1.86, -1.07, 1.69], ["Te", -1.94, 1.16, -1.54], ["Te", 1.98, 1.16, -1.54], ["Te", 0.04, -2.27, -1.58], ["Sb", -2.08, -3.67, 0.28], ["Sb", -4.23, 0.05, 0.27], ["Sb", 2.16, -3.67, 0.26], ["Sb", -2.13, 3.69, 0.31], ["Sb", 4.26, 0.04, 0.31], ["Sb", 2.17, 3.71, 0.29], ["Sb", -2.11, -1.2, -3.71], ["Sb", 0.02, 2.53, -3.65], ["Sb", 2.19, -1.21, -3.68], ["Te", -4.26, -2.42, -1.69]]}}}, "notes": {"on all the methods": ["Charges from +2 to −2 were calculated, in a supercell of 50 atoms whose images lie 11.3 Å apart. There, at one mean-value k-point, away from Γ, VASP relaxed 29 defect structures with PBEsol, and then, with r²SCAN+rVV10, the best at each charge that the defect held. A relaxation stops, often at its first step in the second functional, once it is predicted to gain under 4 meV more in the first or 8 meV in the second (16 after its first step), and that gain is counted. One that runs out of steps may have up to 50 meV left. The size correction (after Kumagai and Oba) uses a static permittivity of 32 to over 200 by axis. Across a direct gap of only 0.29 eV that permittivity may be too large, and so the correction too small. It may also be unconverged. Of the structures in PBEsol, 4 began from random distortions, at a charge of 0. Where PBEsol left other forms near the best there, the lowest few were relaxed in r²SCAN+rVV10 too. That stage found no clearly lower state that is counted.", "An electron that might trap itself beside it wasn't sought.", "Only the nearest neighbours are listed, so longer bonds may be left out.", "Every value leaves out spin–orbit coupling, which in r²SCAN+rVV10 narrows the host's gap by 0.16 eV (59%).", "The host was relaxed with its symmetry kept. On a coarser k-mesh that both codes took, VASP's gap with the supercell's PAW files differs from our DFT code's in HSE06 by −0.080 eV (−18.4%), and in DD-RSH-CAM by −0.078 eV (−27.9%). The conduction-band bottom is set by our DFT code's gap, so depths below it from VASP's cells would change by as much against VASP's own.", "DD-RSH-CAM's share of exact exchange comes from the electronic permittivity in r²SCAN, and wasn't made self-consistent. Fitted to the screening in the random-phase approximation on r²SCAN's bands, its inverse range is 1.18 Å⁻¹.", "Spin–orbit coupling closes the host's gap in r²SCAN, or nearly does, and may invert its bands, so that gap's change may understate how far the edges move.", "The search can still miss a lower structure. In 91 settled defects of a random sample, twelve further random starting structures at each charge that they held lowered the least energy at some Fermi level by over 0.1 eV in 11, in r²SCAN's first supercell. The median of those falls was 0.4 eV (17% of the gap), and the largest 1.9 eV. Counting unstable charges too, 27 of 424 states fell by over 0.1 eV. This record's values include no such further random structures.", "To scale any error here, 0.1 eV is 23% of this crystal's gap in HSE06. The tests and other runs of ours that the methods' notes cite mostly used earlier builds of the programs."], "on r²SCAN+rVV10": ["Aligned by the mean electrostatic potential, HSE06's valence-band top lies 0.16 eV below r²SCAN+rVV10's, and its conduction-band bottom 0.02 eV above r²SCAN+rVV10's, whose gap is 0.26 eV with the supercell's settings. Unless it is said below, a deep level stays put while those edges move, so its depth changes by that edge's shift.", "With r²SCAN+rVV10, VASP also relaxed the states that are stable or nearly so in a larger supercell, of 95 atoms whose images lie 14.9 Å apart, and corrected them likewise. That changed their energies by +0.04 eV at 0. In that cell they and the perfect crystal were last relaxed with four k-points in place of one, which by itself changed their energies by up to 0.20 eV. The results include those changes, while the structures are the first cell's. Any other charge takes the change of the nearest one that was repeated. Counting from the valence-band top, the first cell alone gave no level in the gap.", "The defect is neutral at every Fermi level, with no level in the gap.", "At a charge of 0, it has 6 Te at 2.69 to 2.76 Å, where Sb had 6 Te at 3.00 to 3.17 Å, and lies 0.3 Å off the site.", "Where Rh has a partly filled d or f shell, its levels are less sure, since r²SCAN misplaces such a shell.", "The chemical potentials rest on energies at 0 K in r²SCAN+rVV10, by our DFT code, of the elements, the host and any competing phases, each relaxed within its symmetry and searched for lower magnetic states in small cells. Those phases were picked from lists of known and predicted crystals by earlier calculations and learned potentials' estimates, so one may have been missed. Unmeasured cells that seem to be only the host with a little of the guest weren't counted.", "The potentials depend on a compound of which our lists have no measured structure. If it isn't really so stable, the defect would usually cost less."], "on HSE06": ["Our DFT code then relaxed the perfect cell and one of the defect's structures in HSE06, on the same lattice but without dispersion forces. The perfect cell's atoms moved by up to 0.04 Å, which gained 0.04 eV, and the defect's structures were given the same moves beforehand. The valence-band top and the gap of 0.47 eV are HSE06's by our DFT code for the crystal's own cell, whose atoms were relaxed likewise, but on a k-mesh and with its symmetry kept. That widened the gap by 0.04 eV.", "At each structure's end our DFT code searched for a lower electronic state, with the net spin free. The atoms were held in that search, so it can miss a state that is lower only once they have moved. For the states that count it found none more than 0.03 eV lower.", "With r²SCAN+rVV10, VASP also relaxed the states that are stable or nearly so in a larger supercell, of 95 atoms whose images lie 14.9 Å apart, and corrected them likewise. That changed their energies by +0.04 eV at 0. In that cell they and the perfect crystal were last relaxed with four k-points in place of one, which by itself changed their energies by up to 0.20 eV. HSE06 wasn't run in that cell, and its energies at those charges are given the same changes. Any other charge takes the change of the nearest one that was repeated.", "The defect is neutral at every Fermi level, with no level found in the gap. No positive state was found to be stable in the gap. No negative state was found to be stable in the gap.", "Counting from the valence-band top, the study from r²SCAN+rVV10's energies, in HSE06's gap of 0.43 eV on r²SCAN's structure, has no level in the gap.", "At a charge of 0, it has 6 Te at 2.67 to 2.73 Å, where Sb had 6 Te at 2.99 to 3.16 Å, and lies 0.3 Å off the site.", "The defect's own relaxation in HSE06 gained 0.03 eV at 0.", "Where Rh has a partly filled d or f shell, its levels are less sure, since its starting structures and spins come from semilocal functionals, and a hybrid too can misplace such a shell."], "on DD-RSH-CAM": ["Our DFT code then relaxed the perfect cell and one of the defect's structures in DD-RSH-CAM, on the same lattice but without dispersion forces. The perfect cell's atoms moved by up to 0.01 Å, which gained 0.00 eV, and the defect's structures were given the same moves beforehand. The valence-band top and the gap of 0.28 eV are DD-RSH-CAM's by our DFT code for the crystal's own cell, whose atoms were relaxed likewise, but on a k-mesh and with its symmetry kept. That hardly changed the gap. DD-RSH-CAM's share of exact exchange falls from 100% at short range to 3% at long range, which is the inverse of the crystal's electronic permittivity, and is half way between at 0.4 Å.", "At each structure's end our DFT code searched for a lower electronic state, with the net spin free. The atoms were held in that search, so it can miss a state that is lower only once they have moved. For the states that count it found none more than 0.03 eV lower.", "With r²SCAN+rVV10, VASP also relaxed the states that are stable or nearly so in a larger supercell, of 95 atoms whose images lie 14.9 Å apart, and corrected them likewise. That changed their energies by +0.04 eV at 0. In that cell they and the perfect crystal were last relaxed with four k-points in place of one, which by itself changed their energies by up to 0.20 eV. DD-RSH-CAM wasn't run in that cell, and its energies at those charges are given the same changes. Any other charge takes the change of the nearest one that was repeated.", "The defect is neutral at every Fermi level, with no level found in the gap. No positive state was found to be stable in the gap. No negative state was found to be stable in the gap.", "Counting from the valence-band top, the study from r²SCAN+rVV10's energies, in HSE06's gap of 0.4 eV, has no level in the gap.", "At a charge of 0, it has 6 Te at 2.67 to 2.74 Å, where Sb had 6 Te at 2.99 to 3.17 Å, and lies 0.3 Å off the site.", "The defect's own relaxation in DD-RSH-CAM gained 0.02 eV at 0.", "Where Rh has a partly filled d or f shell, its levels are less sure, since its starting structures and spins come from semilocal functionals, and a hybrid too can misplace such a shell."]}, "run_times": ["HSE06 single point, with a search for lower states, in our DFT code (50 atoms): 589 s on 8 vCPUs (Intel Xeon).", "HSE06 relaxation, with a search for lower states, in our DFT code, 2 runs (50 atoms): 446 to 539 s each on 8 vCPUs (AMD EPYC, Intel Xeon).", "HSE06 band edges of the host in our DFT code, 2 runs (5 atoms): 14 to 17 s each on 16 vCPUs (AMD EPYC, Intel Xeon).", "HSE06 relaxation of the host's own cell in our DFT code (5 atoms): 22 s on 8 vCPUs (Intel Xeon).", "DD-RSH-CAM single point, with a search for lower states, in our DFT code (50 atoms): 626 s on 8 vCPUs (Intel Xeon).", "DD-RSH-CAM relaxation, with a search for lower states, in our DFT code, 2 runs (50 atoms): 434 to 472 s each on 8 vCPUs (AMD EPYC, Intel Xeon).", "DD-RSH-CAM band edges of the host in our DFT code, 2 runs (5 atoms): 16 to 19 s each on 16 vCPUs (AMD EPYC, Intel Xeon).", "DD-RSH-CAM relaxation of the host's own cell in our DFT code (5 atoms): 43 s on 8 vCPUs (Intel Xeon).", "HSE06 single point of a reference in our DFT code, 2 runs (1 to 2 atoms): 16 to 64 s each on 8 vCPUs (AMD EPYC, Intel Xeon).", "r²SCAN+rVV10 single point, with a search for lower states, in our DFT code, 2 runs (50 atoms): 116 to 266 s each on 8 vCPUs (Intel Xeon).", "r²SCAN+rVV10 single point of a reference in our DFT code, 2 runs (1 to 2 atoms): 3 to 10 s each on 8 vCPUs (AMD EPYC)."]}